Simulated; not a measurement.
{"formula": "La2Ti2O7", "space_group": "P2_1", "property": "the electronic and static permittivities, Born charges and optical vibrations at Γ", "method": {"name": "the dielectric response, starting from the crystal as relaxed in r²SCAN0", "program": "our DFT code", "run_in": "r²SCAN0", "by_quantity": ["birefringence: r²SCAN0, of the electrons alone, at long wavelengths; in size", "refractive index: r²SCAN0, of the electrons alone, at long wavelengths"], "in_general": "Perturbation theory gives the electronic permittivity and, except in most magnets, the Born charges. Where it can't take the ground state's functional, another stands in. Harmonic vibrations give the ions' part. Against measurements, r²SCAN's electronic permittivity was typically 5% off (HSE06's 2%), at worst 31% high or 66% low, and the top frequency 3%. Across 120 crystals, r²SCAN's static permittivity was typically 4% off below 20, and 21% above. Our DFT code gives the electrons' response and force constants. A repeat uses VASP. Our own scripts take slopes where runs give only forces or Berry phases, impose symmetry and sum rules, find the modes, and apply Gonze and Lee's formulas.", "caveats": ["Our DFT code calculated the response to a field and the vibrations at Γ by perturbation theory in r²SCAN0, for the relaxed crystal. The force constants come from a coarser k-mesh than usual, and are corrected by the change that r²SCAN shows between the two. The field's k-mesh was a little too coarse. So the response is corrected by two thirds of the change that r²SCAN shows from that mesh to a converged one, since HSE06's electronic permittivity changed by about that share in our tests.", "Those differ slightly, which adds to the error of any difference between the runs, and can by itself fail a check."]}, "values": {"electronic_permittivity": 4.52, "static_permittivity": 52.8, "refractive_index": 2.126, "birefringence": 0.076, "lowest_optical_vibration_at_Γ_in_cm⁻¹": 36, "highest_vibration_at_Γ_without_the_longitudinal_shift_in_cm⁻¹": 834, "highest_vibration_at_Γ_with_the_longitudinal_shift_in_cm⁻¹": 863}, "structure": {"cell": {"a": 7.746, "b": 5.533, "c": 13.007, "beta": 98.58}, "sites": [["La", "2a", 0.1476, 0, 0.0822], ["La", "2a", 0.2263, 0.5887, 0.4016], ["La", "2a", 0.2789, 0.0937, 0.6139], ["La", "2a", 0.3505, 0.5417, 0.8896], ["Ti", "2a", 0.0316, 0.5828, 0.6187], ["Ti", "2a", 0.0778, 0.0522, 0.8224], ["Ti", "2a", 0.417, 0.5479, 0.1744], ["Ti", "2a", 0.4727, 0.084, 0.3796], ["O", "2a", 0.0315, 0.3294, 0.5166], ["O", "2a", 0.0305, 0.8911, 0.6866], ["O", "2a", 0.087, 0.7927, 0.9073], ["O", "2a", 0.1002, 0.3811, 0.7248], ["O", "2a", 0.1212, 0.2717, 0.9297], ["O", "2a", 0.174, 0.6282, 0.1953], ["O", "2a", 0.2236, 0.0506, 0.3936], ["O", "2a", 0.2733, 0.6555, 0.5935], ["O", "2a", 0.3272, 0.0223, 0.8079], ["O", "2a", 0.3841, 0.2785, 0.1029], ["O", "2a", 0.4032, 0.7617, 0.0618], ["O", "2a", 0.4387, 0.3961, 0.315], ["O", "2a", 0.4775, 0.3283, 0.5187], ["O", "2a", 0.4876, 0.8879, 0.2719]], "relaxed_in": "r²SCAN0", "starting_structure": "a measured one from the Crystallography Open Database"}, "notes_on_the_results": {"notes": ["Our DFT code calculated the response to a field and the vibrations at Γ by perturbation theory in r²SCAN0, for the relaxed crystal. The force constants come from a coarser k-mesh than usual, and are corrected by the change that r²SCAN shows between the two. The field's k-mesh was a little too coarse. So the response is corrected by two thirds of the change that r²SCAN shows from that mesh to a converged one, since HSE06's electronic permittivity changed by about that share in our tests. Uncorrected, its mean is 4.49.", "Electronic permittivity ε∞, with the ions held: 4.63 along b, and from 4.31 to 4.63 in the plane of a and c, with a mean of 4.52. Well below the gap and above the vibrations, the mean gives a refractive index of 2.126, and the birefringence is 0.076.", "Born charges in e, as means over directions, with their range over an element's sites: La +4.05 to +4.40, Ti +5.38 to +5.52, O −2.97 to −2.55.", "Static permittivity, with the ions free and the cell held: 49.5 along b, and from 41.3 to 67.7 in the plane of a and c, with a mean of 52.8. Of the 48.3 that the ions add to the mean, 7.76 comes from the vibration at 198 cm⁻¹ (kinetic energy 56% Ti and 39% O), 5.62 from that at 47 cm⁻¹ (78% La and 15% O) and 5.44 from that at 36 cm⁻¹ (75% La and 16% O). The polar vibrations' mean frequency, weighted by what each adds and taken over inverse squares, is 75 cm⁻¹.", "Optical vibrations at Γ, without the longitudinal shift, run from 36 to 834 cm⁻¹, and number 129. The lowest one's kinetic energy is 75% La and 16% O, and the highest one's 88% O and 12% Ti. With the field that a long polar wave brings, the highest frequency in any direction is 863 cm⁻¹, and that vibration's kinetic energy is 79% O and 20% Ti."]}, "run_times": {"this_calculation": ["Our DFT code, r²SCAN0 DFPT Γ-point phonons with their ground state (44 atoms, 9 k-points): 3.3 h on 32 vCPUs (AMD EPYC).", "Our DFT code, r²SCAN DFPT Γ-point phonons with their ground state, 2 runs (44 atoms): 2.5 min (9 k-points) and 4.8 min (18 k-points) on 16 vCPUs (Intel Xeon).", "Our DFT code, r²SCAN0 single point (44 atoms, 6 k-points): 43 s on 16 vCPUs (AMD EPYC).", "Our DFT code, r²SCAN0 DFPT permittivity and Born charges with their ground state (44 atoms, 6 k-points): 26 min on 16 vCPUs (Intel Xeon).", "Our DFT code, r²SCAN DFPT permittivity and Born charges with their ground state (44 atoms, 6 k-points): 2.4 min on 16 vCPUs (AMD EPYC).", "Our DFT code, r²SCAN DFPT permittivity and Born charges with their ground state (44 atoms, 18 k-points, further k-points of its own for the field's response): 72 s on 16 vCPUs (AMD EPYC).", "Together these used 115 vCPU-hours."]}}